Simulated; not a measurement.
{"material": "amorphous Si₀.₆B₀.₄O₀.₇₂N₀.₇₂ on GaN", "family": "amorphous insulators on GaN and silicon carbide", "design": {"channel": "GaN", "host": "Si", "guest": "B", "share": 0.4, "nitrogen": 0.5}, "what": "one periodic stack of amorphous Si₀.₆B₀.₄O₀.₇₂N₀.₇₂ and GaN(0001), with two interfaces", "formula": "Ga120B23H18N165O44Si34", "method": "Quenched from the melt with the learned potential PET-MAD, and partly relaxed in r²SCAN with the channel's inner planes held. The barriers use this stack's line-up, HSE06 edges for the channel, and dielectric-dependent PBE0 edges for the vibrating glass. The channel is two mirrored halves, whose backs are capped with hydrogen and face each other across a gap.", "check_against_measurements": {"summary": "Barriers for holes were compared with 18 photoemission values from three groups, mostly of simple oxides on GaN. A change of insulator within one group's values was 0.63 eV off, against 1.03 eV for predicting no change, but among the metal oxides alone it was hardly better than predicting no change. Barriers for electrons failed the same check (1.6 eV off, no better than no change), and oxynitrides, the interface's own dipole and the other properties are unchecked.", "properties": {"barrier for holes": {"bar": "missed, with an error in a change of 0.63 eV, where 0.5 was allowed and predicting no change gives 1.03", "least_change_taken_as_resolved": "0.65 eV"}}, "failed": {"barrier for electrons": "an error in a change of 1.63 eV, against a bar of 0.50 and 1.60 for predicting no change"}}, "known_limit": "Against 12 measured cases on GaN and SiC, ten of this method's conduction edges were within about 0.8 eV, as often high as low. MgO's was about 3 eV too low, and that of an oxide of Al and Ti 1.5 eV too high. So a change in the barrier for electrons between insulators was no better than predicting none.", "caveats": ["By our own rule, a cell is partly crystallised if its cations' strongest Bragg peak is over half a perfect crystal's. Glassy ones have 0.15 to 0.4 of it, and some lie between.", "The hybrid's gaps of these glasses can miss those of real films by about 2 eV either way. Silica's is 9.9 eV against a measured 8.9 (Afanas'ev and Stesmans, 2000), and MgO's barriers on GaN are 2.3 eV for holes and 0.1 for electrons, against a measured 1.2 and 2.8 (Supardan and colleagues, 2019)."], "against_photoemission": "This very pair wasn't compared. In the check's SiO₂ on GaN, the barrier for holes is within 0.1 eV of the median of 2 series of measurements (whose values span 1.2 eV). In the check's Si₃N₄ on GaN, the barrier for holes is 0.53 eV above one group's measured value. Nitrogen moves the valence edge, and this design may miss by another amount.", "quench_ps": 13.8, "partly_crystallised": false, "strongest_bragg_peak_of_the_cations": 0.158, "barriers_ev": {"electrons": null, "holes": null}, "r2scan_gap_at_one_k_point_ev": 0.273, "largest_force_left_ev_angstrom": 0.078, "structure_from_learned_potential": {"lattice_angstrom": [[9.567, 5.524, 0.0], [-9.567, 5.524, 0.0], [0.0, 0.0, 47.629]], "sites_fractional": [["Ga", 0.9916, 0.498, 0.5885], ["Ga", 0.1674, 0.8431, 0.5876], ["Ga", 0.995, 0.9938, 0.5893], ["Ga", 0.1658, 0.3386, 0.5884], ["Ga", 0.337, 0.6733, 0.5872], ["Ga", 0.3311, 0.166, 0.586], ["Ga", 0.4974, 0.495, 0.5889], ["Ga", 0.6661, 0.8354, 0.5882], ["Ga", 0.5027, 0.0044, 0.5869], ["Ga", 0.665, 0.3233, 0.5923], ["Ga", 0.8297, 0.6679, 0.5862], ["Ga", 0.833, 0.164, 0.5918], ["N", 0.1633, 0.6688, 0.5774], ["N", 0.3359, 0.0021, 0.5736], ["N", 0.1588, 0.1663, 0.5764], ["N", 0.3332, 0.5009, 0.5749], ["N", 0.5028, 0.8375, 0.574], ["N", 0.5045, 0.3328, 0.576], ["N", 0.6589, 0.6654, 0.5758], ["N", 0.8332, 1.0, 0.5762], ["N", 0.6724, 0.1673, 0.575], ["N", 0.8253, 0.4963, 0.5766], ["N", 0.9974, 0.8336, 0.5739], ["N", 0.9966, 0.3319, 0.5757], ["Ga", 0.166, 0.6668, 0.5348], ["Ga", 0.3341, 0.0, 0.5334], ["Ga", 0.1648, 0.1665, 0.5345], ["Ga", 0.3335, 0.4999, 0.5341], ["Ga", 0.5008, 0.8344, 0.5336], ["Ga", 0.5022, 0.3338, 0.5347], ["Ga", 0.6648, 0.6665, 0.5343], ["Ga", 0.8335, 0.001, 0.5347], ["Ga", 0.6683, 0.1674, 0.5346], ["Ga", 0.8315, 0.4982, 0.5348], ["Ga", 0.0, 0.8341, 0.5336], ["Ga", 0.9989, 0.3321, 0.5347], ["N", 0.0, 0.5, 0.5211], ["N", 0.1667, 0.8333, 0.5211], ["N", 0.0, 0.0, 0.5211], ["N", 0.1667, 0.3333, 0.5211], ["N", 0.3333, 0.6667, 0.5211], ["N", 0.3333, 0.1667, 0.5211], ["N", 0.5, 0.5, 0.5211], ["N", 0.6667, 0.8333, 0.5211], ["N", 0.5, 0.0, 0.5211], ["N", 0.6667, 0.3333, 0.5211], ["N", 0.8333, 0.6667, 0.5211], ["N", 0.8333, 0.1667, 0.5211], ["Ga", 0.0, 0.5, 0.48], ["Ga", 0.1667, 0.8333, 0.48], ["Ga", 0.0, 0.0, 0.48], ["Ga", 0.1667, 0.3333, 0.48], ["Ga", 0.3333, 0.6667, 0.48], ["Ga", 0.3333, 0.1667, 0.48], ["Ga", 0.5, 0.5, 0.48], ["Ga", 0.6667, 0.8333, 0.48], ["Ga", 0.5, 0.0, 0.48], ["Ga", 0.6667, 0.3333, 0.48], ["Ga", 0.8333, 0.6667, 0.48], ["Ga", 0.8333, 0.1667, 0.48], ["N", 0.1667, 0.6667, 0.4666], ["N", 0.3333, 1.0, 0.4666], ["N", 0.1667, 0.1667, 0.4666], ["N", 0.3333, 0.5, 0.4666], ["N", 0.5, 0.8333, 0.4666], ["N", 0.5, 0.3333, 0.4666], ["N", 0.6667, 0.6667, 0.4666], ["N", 0.8333, 1.0, 0.4666], ["N", 0.6667, 0.1667, 0.4666], ["N", 0.8333, 0.5, 0.4666], ["N", 0.0, 0.8333, 0.4666], ["N", 1.0, 0.3333, 0.4666], ["Ga", 0.1667, 0.6667, 0.4255], ["Ga", 0.3333, 1.0, 0.4255], ["Ga", 0.1667, 0.1667, 0.4255], ["Ga", 0.3333, 0.5, 0.4255], ["Ga", 0.5, 0.8333, 0.4255], ["Ga", 0.5, 0.3333, 0.4255], ["Ga", 0.6667, 0.6667, 0.4255], ["Ga", 0.8333, 1.0, 0.4255], ["Ga", 0.6667, 0.1667, 0.4255], ["Ga", 0.8333, 0.5, 0.4255], ["Ga", 0.0, 0.8333, 0.4255], ["Ga", 1.0, 0.3333, 0.4255], ["N", 0.0, 0.5, 0.4121], ["N", 0.1667, 0.8333, 0.4121], ["N", 0.0, 0.0, 0.4121], ["N", 0.1667, 0.3333, 0.4121], ["N", 0.3333, 0.6667, 0.4121], ["N", 0.3333, 0.1667, 0.4121], ["N", 0.5, 0.5, 0.4121], ["N", 0.6667, 0.8333, 0.4121], ["N", 0.5, 0.0, 0.4121], ["N", 0.6667, 0.3333, 0.4121], ["N", 0.8333, 0.6667, 0.4121], ["N", 0.8333, 0.1667, 0.4121], ["Ga", 0.0, 0.5, 0.371], ["Ga", 0.1667, 0.8333, 0.371], ["Ga", 0.0, 0.0, 0.371], ["Ga", 0.1667, 0.3333, 0.371], ["Ga", 0.3333, 0.6667, 0.371], ["Ga", 0.3333, 0.1667, 0.371], ["Ga", 0.5, 0.5, 0.371], ["Ga", 0.6667, 0.8333, 0.371], ["Ga", 0.5, 0.0, 0.371], ["Ga", 0.6667, 0.3333, 0.371], ["Ga", 0.8333, 0.6667, 0.371], ["Ga", 0.8333, 0.1667, 0.371], ["N", 0.1667, 0.6667, 0.3575], ["N", 0.3333, 1.0, 0.3575], ["N", 0.1667, 0.1667, 0.3575], ["N", 0.3333, 0.5, 0.3575], ["N", 0.5, 0.8333, 0.3575], ["N", 0.5, 0.3333, 0.3575], ["N", 0.6667, 0.6667, 0.3575], ["N", 0.8333, 1.0, 0.3575], ["N", 0.6667, 0.1667, 0.3575], ["N", 0.8333, 0.5, 0.3575], ["N", 0.0, 0.8333, 0.3575], ["N", 1.0, 0.3333, 0.3575], ["H", 0.3333, 1.0, 0.3361], ["H", 0.1667, 0.1667, 0.3361], ["H", 0.3333, 0.5, 0.3361], ["H", 0.5, 0.8333, 0.3361], ["H", 0.6667, 0.6667, 0.3361], ["H", 0.6667, 0.1667, 0.3361], ["H", 0.8333, 0.5, 0.3361], ["H", 0.0, 0.8333, 0.3361], ["H", 1.0, 0.3333, 0.3361], ["Ga", 0.9994, 0.4929, 0.004], ["Ga", 0.1686, 0.8347, 0.0054], ["Ga", 0.0008, 0.0076, 0.9978], ["Ga", 0.1724, 0.3435, 1.0], ["Ga", 0.3415, 0.6642, 0.0012], ["Ga", 0.3358, 0.1628, 0.997], ["Ga", 0.4961, 0.4927, 0.0005], ["Ga", 0.6671, 0.8317, 0.0036], ["Ga", 0.5042, 0.9942, 0.0025], ["Ga", 0.6616, 0.3197, 0.9953], ["Ga", 0.8325, 0.6738, 0.9945], ["Ga", 0.8347, 0.1682, 0.0023], ["N", 0.1678, 0.6648, 0.0119], ["N", 0.3353, 0.9979, 0.0145], ["N", 0.1709, 0.17, 0.0106], ["N", 0.3371, 0.4997, 0.0164], ["N", 0.5027, 0.8308, 0.0164], ["N", 0.5022, 0.3262, 0.012], ["N", 0.6678, 0.6623, 0.0126], ["N", 0.8357, 0.0008, 0.0144], ["N", 0.667, 0.1654, 0.0148], ["N", 0.8314, 0.5002, 0.0081], ["N", 0.0006, 0.8365, 0.0118], ["N", 0.0041, 0.3335, 0.0158], ["Ga", 0.1682, 0.6662, 0.0553], ["Ga", 0.3351, 0.0017, 0.0553], ["Ga", 0.1679, 0.1675, 0.0533], ["Ga", 0.334, 0.4997, 0.0557], ["Ga", 0.5004, 0.8333, 0.0561], ["Ga", 0.5003, 0.3316, 0.0534], ["Ga", 0.6661, 0.665, 0.0542], ["Ga", 0.8341, 0.0007, 0.0551], ["Ga", 0.6668, 0.1673, 0.0549], ["Ga", 0.8306, 0.4995, 0.0533], ["Ga", 0.9982, 0.8339, 0.0542], ["Ga", 0.0012, 0.3326, 0.056], ["N", 0.0, 0.5, 0.068], ["N", 0.1667, 0.8333, 0.068], ["N", 0.0, 0.0, 0.068], ["N", 0.1667, 0.3333, 0.068], ["N", 0.3333, 0.6667, 0.068], ["N", 0.3333, 0.1667, 0.068], ["N", 0.5, 0.5, 0.068], ["N", 0.6667, 0.8333, 0.068], ["N", 0.5, 0.0, 0.068], ["N", 0.6667, 0.3333, 0.068], ["N", 0.8333, 0.6667, 0.068], ["N", 0.8333, 0.1667, 0.068], ["Ga", 0.0, 0.5, 0.1091], ["Ga", 0.1667, 0.8333, 0.1091], ["Ga", 0.0, 0.0, 0.1091], ["Ga", 0.1667, 0.3333, 0.1091], ["Ga", 0.3333, 0.6667, 0.1091], ["Ga", 0.3333, 0.1667, 0.1091], ["Ga", 0.5, 0.5, 0.1091], ["Ga", 0.6667, 0.8333, 0.1091], ["Ga", 0.5, 0.0, 0.1091], ["Ga", 0.6667, 0.3333, 0.1091], ["Ga", 0.8333, 0.6667, 0.1091], ["Ga", 0.8333, 0.1667, 0.1091], ["N", 0.1667, 0.6667, 0.1225], ["N", 0.3333, 1.0, 0.1225], ["N", 0.1667, 0.1667, 0.1225], ["N", 0.3333, 0.5, 0.1225], ["N", 0.5, 0.8333, 0.1225], ["N", 0.5, 0.3333, 0.1225], ["N", 0.6667, 0.6667, 0.1225], ["N", 0.8333, 1.0, 0.1225], ["N", 0.6667, 0.1667, 0.1225], ["N", 0.8333, 0.5, 0.1225], ["N", 0.0, 0.8333, 0.1225], ["N", 1.0, 0.3333, 0.1225], ["Ga", 0.1667, 0.6667, 0.1636], ["Ga", 0.3333, 1.0, 0.1636], ["Ga", 0.1667, 0.1667, 0.1636], ["Ga", 0.3333, 0.5, 0.1636], ["Ga", 0.5, 0.8333, 0.1636], ["Ga", 0.5, 0.3333, 0.1636], ["Ga", 0.6667, 0.6667, 0.1636], ["Ga", 0.8333, 1.0, 0.1636], ["Ga", 0.6667, 0.1667, 0.1636], ["Ga", 0.8333, 0.5, 0.1636], ["Ga", 0.0, 0.8333, 0.1636], ["Ga", 1.0, 0.3333, 0.1636], ["N", 0.0, 0.5, 0.177], ["N", 0.1667, 0.8333, 0.177], ["N", 0.0, 0.0, 0.177], ["N", 0.1667, 0.3333, 0.177], ["N", 0.3333, 0.6667, 0.177], ["N", 0.3333, 0.1667, 0.177], ["N", 0.5, 0.5, 0.177], ["N", 0.6667, 0.8333, 0.177], ["N", 0.5, 0.0, 0.177], ["N", 0.6667, 0.3333, 0.177], ["N", 0.8333, 0.6667, 0.177], ["N", 0.8333, 0.1667, 0.177], ["Ga", 0.0, 0.5, 0.2181], ["Ga", 0.1667, 0.8333, 0.2181], ["Ga", 0.0, 0.0, 0.2181], ["Ga", 0.1667, 0.3333, 0.2181], ["Ga", 0.3333, 0.6667, 0.2181], ["Ga", 0.3333, 0.1667, 0.2181], ["Ga", 0.5, 0.5, 0.2181], ["Ga", 0.6667, 0.8333, 0.2181], ["Ga", 0.5, 0.0, 0.2181], ["Ga", 0.6667, 0.3333, 0.2181], ["Ga", 0.8333, 0.6667, 0.2181], ["Ga", 0.8333, 0.1667, 0.2181], ["N", 0.1667, 0.6667, 0.2316], ["N", 0.3333, 1.0, 0.2316], ["N", 0.1667, 0.1667, 0.2316], ["N", 0.3333, 0.5, 0.2316], ["N", 0.5, 0.8333, 0.2316], ["N", 0.5, 0.3333, 0.2316], ["N", 0.6667, 0.6667, 0.2316], ["N", 0.8333, 1.0, 0.2316], ["N", 0.6667, 0.1667, 0.2316], ["N", 0.8333, 0.5, 0.2316], ["N", 0.0, 0.8333, 0.2316], ["N", 1.0, 0.3333, 0.2316], ["H", 0.3333, 1.0, 0.253], ["H", 0.1667, 0.1667, 0.253], ["H", 0.3333, 0.5, 0.253], ["H", 0.5, 0.8333, 0.253], ["H", 0.6667, 0.6667, 0.253], ["H", 0.6667, 0.1667, 0.253], ["H", 0.8333, 0.5, 0.253], ["H", 0.0, 0.8333, 0.253], ["H", 1.0, 0.3333, 0.253], ["N", 0.4704, 0.9786, 0.726], ["B", 0.5475, 0.4247, 0.754], ["O", 0.5263, 0.7339, 0.7213], ["B", 0.8265, 0.8723, 0.9567], ["N", 0.3867, 0.1557, 0.7168], ["N", 0.8364, 0.8533, 0.8546], ["Si", 0.7709, 0.2392, 0.9424], ["B", 0.9038, 0.8077, 0.6399], ["O", 0.4745, 0.0596, 0.9143], ["N", 0.6669, 0.2691, 0.6318], ["O", 0.1871, 0.4281, 0.966], ["N", 0.3522, 0.5076, 0.9156], ["N", 0.7332, 0.1056, 0.9167], ["Si", 0.4876, 0.0997, 0.9479], ["N", 0.9149, 0.7614, 0.8043], ["N", 0.5078, 0.9985, 0.6267], ["N", 0.7729, 0.7397, 0.7153], ["O", 0.2714, 0.4966, 0.735], ["O", 0.8461, 0.5372, 0.6978], ["Si", 0.5129, 0.8564, 0.639], ["Si", 0.4424, 0.6648, 0.8966], ["Si", 0.9467, 0.7588, 0.9291], ["O", 0.925, 0.3093, 0.8085], ["N", 0.1647, 0.7474, 0.856], ["Si", 0.8819, 0.9299, 0.7102], ["O", 0.8577, 0.4974, 0.8732], ["O", 0.6198, 0.3203, 0.8703], ["O", 0.951, 0.5636, 0.8044], ["N", 0.8374, 0.7458, 0.957], ["N", 0.5219, 0.1171, 0.6726], ["Si", 0.7335, 0.7033, 0.8745], ["O", 0.1368, 0.7777, 0.7877], ["Si", 0.7636, 0.9501, 0.7659], ["B", 0.2678, 0.126, 0.7367], ["N", 0.1547, 0.2203, 0.9279], ["N", 0.4181, 0.3079, 0.6682], ["Si", 0.2724, 0.9251, 0.7793], ["O", 0.5858, 0.6823, 0.8837], ["O", 0.1257, 0.7696, 0.6989], ["N", 0.3529, 0.2523, 0.8434], ["O", 0.0022, 0.1419, 0.8348], ["O", 0.3336, 0.4919, 0.7823], ["N", 0.8327, 0.9872, 0.6821], ["B", 0.4414, 0.8489, 0.8044], ["N", 0.5065, 0.9679, 0.9635], ["N", 0.2681, 0.9982, 0.7491], ["Si", 0.2751, 0.3306, 0.9048], ["Si", 0.4497, 0.2354, 0.871], ["B", 0.0532, 0.1191, 0.9415], ["Si", 0.0933, 0.8854, 0.6851], ["B", 0.9155, 0.9094, 0.8814], ["N", 0.1999, 0.3157, 0.8715], ["Si", 0.344, 0.5113, 0.952], ["O", 0.0595, 0.2027, 0.7826], ["N", 0.3917, 0.6956, 0.626], ["B", 0.0015, 0.7042, 0.7984], ["O", 0.9324, 0.9496, 0.6306], ["B", 0.3618, 0.4961, 0.7545], ["O", 0.861, 0.3445, 0.6789], ["B", 0.5633, 0.1285, 0.6421], ["Si", 0.3491, 0.5379, 0.6393], ["O", 0.3954, 0.2829, 0.8986], ["O", 0.0101, 0.2819, 0.7342], ["Si", 0.8257, 0.3, 0.6455], ["N", 0.1122, 0.8831, 0.936], ["N", 0.9522, 0.0123, 0.9577], ["Si", 0.1908, 0.6125, 0.8591], ["Si", 0.5059, 0.4836, 0.6658], ["N", 0.8486, 0.1605, 0.6337], ["Si", 0.0306, 0.1851, 0.8679], ["Si", 0.5718, 0.9933, 0.9032], ["O", 0.6909, 0.8604, 0.962], ["O", 0.9095, 0.2183, 0.877], ["O", 0.0921, 0.5247, 0.8855], ["N", 0.8769, 0.347, 0.9162], ["B", 0.5083, 0.9432, 0.7537], ["N", 0.6354, 0.2551, 0.9563], ["Si", 0.1027, 0.4476, 0.7375], ["B", 0.1511, 0.6638, 0.7041], ["O", 0.4405, 0.7263, 0.8092], ["N", 0.4108, 0.8898, 0.7767], ["O", 0.0409, 0.9516, 0.7089], ["Si", 0.3879, 0.1552, 0.6824], ["Si", 0.0322, 0.4765, 0.8016], ["O", 0.2856, 0.6931, 0.7022], ["B", 0.2193, 0.9902, 0.9464], ["N", 0.4023, 0.0701, 0.8576], ["O", 0.1589, 0.9103, 0.6226], ["Si", 0.4289, 0.6992, 0.6942], ["N", 0.184, 0.4139, 0.6292], ["B", 0.1431, 0.8474, 0.8522], ["O", 0.37, 0.4736, 0.8347], ["B", 0.2371, 0.0289, 0.6378], ["Si", 0.518, 0.9911, 0.6925], ["Si", 0.2912, 0.0841, 0.8338], ["O", 0.5697, 0.991, 0.8693], ["O", 0.6911, 0.5555, 0.8601], ["N", 0.204, 0.2015, 0.7391], ["N", 0.5081, 0.8561, 0.6751], ["Si", 0.9499, 0.865, 0.83], ["O", 0.4599, 0.9374, 0.8256], ["Si", 0.3302, 0.5596, 0.8124], ["B", 0.4773, 0.9979, 0.8514], ["N", 0.8702, 0.7895, 0.8995], ["B", 0.3816, 0.0393, 0.7305], ["O", 0.6444, 0.9834, 0.7554], ["N", 0.9656, 0.4505, 0.6294], ["O", 0.439, 0.4474, 0.9641], ["O", 0.8086, 0.0243, 0.7968], ["B", 0.8435, 0.2216, 0.9008], ["N", 0.3189, 0.1674, 0.6249], ["O", 0.8281, 0.6994, 0.6233], ["N", 0.4451, 0.4513, 0.6292], ["N", 0.3366, 0.0955, 0.959], ["N", 0.2345, 0.0188, 0.668], ["N", 0.5065, 0.8229, 0.9153], ["O", 0.6721, 0.878, 0.6301], ["B", 0.3845, 0.297, 0.6389], ["O", 0.6838, 0.7799, 0.7657], ["N", 0.4072, 0.6776, 0.9644], ["N", 0.8965, 0.0113, 0.7424], ["N", 0.9387, 0.7828, 0.6675], ["N", 0.1732, 0.5384, 0.825], ["Si", 0.0491, 0.1698, 0.7487], ["N", 0.5044, 0.5177, 0.7455], ["O", 0.3491, 0.6637, 0.87], ["O", 0.8692, 0.238, 0.967], ["B", 0.723, 0.456, 0.8678], ["B", 0.3034, 0.3489, 0.8485], ["N", 0.4108, 0.5643, 0.6735], ["O", 0.9521, 0.6154, 0.9227], ["B", 0.0761, 0.4342, 0.6325], ["Si", 0.8093, 0.6564, 0.6888], ["O", 0.0837, 0.4927, 0.7691], ["Si", 0.9443, 0.1731, 0.8059], ["O", 0.0015, 0.0461, 0.886], ["O", 0.5952, 0.3505, 0.7603], ["Si", 0.8297, 0.0078, 0.6483], ["Si", 0.9499, 0.5024, 0.9003], ["O", 0.6673, 0.5708, 0.6705], ["N", 0.1201, 0.9544, 0.8439], ["Si", 0.6302, 0.6891, 0.737], ["B", 0.9136, 0.4624, 0.6961], ["O", 0.3045, 0.0476, 0.8021], ["Si", 0.5219, 0.8323, 0.9509], ["N", 0.0487, 0.5199, 0.7112]]}, "structure_after_r2scan": {"lattice_angstrom": [[9.567, 5.524, 0.0], [-9.567, 5.524, 0.0], [0.0, 0.0, 47.629]], "sites_fractional": [["Ga", 0.9933, 0.499, 0.589], ["Ga", 0.1693, 0.8446, 0.5884], ["Ga", 0.9966, 0.9946, 0.5901], ["Ga", 0.1671, 0.3397, 0.5889], ["Ga", 0.339, 0.674, 0.5878], ["Ga", 0.3327, 0.1666, 0.5868], ["Ga", 0.4987, 0.4959, 0.5894], ["Ga", 0.6674, 0.8363, 0.5889], ["Ga", 0.5045, 0.0048, 0.5875], ["Ga", 0.6668, 0.3236, 0.5927], ["Ga", 0.8313, 0.669, 0.5869], ["Ga", 0.8344, 0.1645, 0.5923], ["N", 0.1651, 0.6699, 0.5776], ["N", 0.3376, 0.003, 0.5738], ["N", 0.1604, 0.1673, 0.5766], ["N", 0.3347, 0.5019, 0.575], ["N", 0.5044, 0.838, 0.5741], ["N", 0.5057, 0.3338, 0.5761], ["N", 0.6603, 0.6663, 0.576], ["N", 0.8345, 0.0006, 0.5764], ["N", 0.6739, 0.1679, 0.5751], ["N", 0.8271, 0.4975, 0.5768], ["N", 0.9992, 0.8347, 0.5742], ["N", 0.9982, 0.3331, 0.5758], ["Ga", 0.1662, 0.6672, 0.5352], ["Ga", 0.3343, 0.0002, 0.5337], ["Ga", 0.1648, 0.1666, 0.5349], ["Ga", 0.3336, 0.4999, 0.5344], ["Ga", 0.5012, 0.8345, 0.5339], ["Ga", 0.5023, 0.3339, 0.535], ["Ga", 0.6648, 0.6667, 0.5346], ["Ga", 0.8337, 0.0011, 0.5351], ["Ga", 0.6684, 0.1674, 0.5348], ["Ga", 0.8315, 0.4983, 0.5351], ["Ga", 0.0002, 0.8343, 0.534], ["Ga", 0.9991, 0.3321, 0.535], ["N", 0.0, 0.5, 0.5211], ["N", 0.1667, 0.8333, 0.5211], ["N", 0.0, 0.0, 0.5211], ["N", 0.1667, 0.3333, 0.5211], ["N", 0.3333, 0.6667, 0.5211], ["N", 0.3333, 0.1667, 0.5211], ["N", 0.5, 0.5, 0.5211], ["N", 0.6667, 0.8333, 0.5211], ["N", 0.5, 0.0, 0.5211], ["N", 0.6667, 0.3333, 0.5211], ["N", 0.8333, 0.6667, 0.5211], ["N", 0.8333, 0.1667, 0.5211], ["Ga", 0.0, 0.5, 0.48], ["Ga", 0.1667, 0.8333, 0.48], ["Ga", 0.0, 0.0, 0.48], ["Ga", 0.1667, 0.3333, 0.48], ["Ga", 0.3333, 0.6667, 0.48], ["Ga", 0.3333, 0.1667, 0.48], ["Ga", 0.5, 0.5, 0.48], ["Ga", 0.6667, 0.8333, 0.48], ["Ga", 0.5, 0.0, 0.48], ["Ga", 0.6667, 0.3333, 0.48], ["Ga", 0.8333, 0.6667, 0.48], ["Ga", 0.8333, 0.1667, 0.48], ["N", 0.1667, 0.6667, 0.4666], ["N", 0.3333, 1.0, 0.4666], ["N", 0.1667, 0.1667, 0.4666], ["N", 0.3333, 0.5, 0.4666], ["N", 0.5, 0.8333, 0.4666], ["N", 0.5, 0.3333, 0.4666], ["N", 0.6667, 0.6667, 0.4666], ["N", 0.8333, 1.0, 0.4666], ["N", 0.6667, 0.1667, 0.4666], ["N", 0.8333, 0.5, 0.4666], ["N", 0.0, 0.8333, 0.4666], ["N", 1.0, 0.3333, 0.4666], ["Ga", 0.1667, 0.6667, 0.4255], ["Ga", 0.3333, 1.0, 0.4255], ["Ga", 0.1667, 0.1667, 0.4255], ["Ga", 0.3333, 0.5, 0.4255], ["Ga", 0.5, 0.8333, 0.4255], ["Ga", 0.5, 0.3333, 0.4255], ["Ga", 0.6667, 0.6667, 0.4255], ["Ga", 0.8333, 1.0, 0.4255], ["Ga", 0.6667, 0.1667, 0.4255], ["Ga", 0.8333, 0.5, 0.4255], ["Ga", 0.0, 0.8333, 0.4255], ["Ga", 1.0, 0.3333, 0.4255], ["N", 0.0, 0.5, 0.4121], ["N", 0.1667, 0.8333, 0.4121], ["N", 0.0, 0.0, 0.4121], ["N", 0.1667, 0.3333, 0.4121], ["N", 0.3333, 0.6667, 0.4121], ["N", 0.3333, 0.1667, 0.4121], ["N", 0.5, 0.5, 0.4121], ["N", 0.6667, 0.8333, 0.4121], ["N", 0.5, 0.0, 0.4121], ["N", 0.6667, 0.3333, 0.4121], ["N", 0.8333, 0.6667, 0.4121], ["N", 0.8333, 0.1667, 0.4121], ["Ga", 0.0, 0.5, 0.371], ["Ga", 0.1667, 0.8333, 0.371], ["Ga", 0.0, 0.0, 0.371], ["Ga", 0.1667, 0.3333, 0.371], ["Ga", 0.3333, 0.6667, 0.371], ["Ga", 0.3333, 0.1667, 0.371], ["Ga", 0.5, 0.5, 0.371], ["Ga", 0.6667, 0.8333, 0.371], ["Ga", 0.5, 0.0, 0.371], ["Ga", 0.6667, 0.3333, 0.371], ["Ga", 0.8333, 0.6667, 0.371], ["Ga", 0.8333, 0.1667, 0.371], ["N", 0.1667, 0.6667, 0.3575], ["N", 0.3333, 1.0, 0.3575], ["N", 0.1667, 0.1667, 0.3575], ["N", 0.3333, 0.5, 0.3575], ["N", 0.5, 0.8333, 0.3575], ["N", 0.5, 0.3333, 0.3575], ["N", 0.6667, 0.6667, 0.3575], ["N", 0.8333, 1.0, 0.3575], ["N", 0.6667, 0.1667, 0.3575], ["N", 0.8333, 0.5, 0.3575], ["N", 0.0, 0.8333, 0.3575], ["N", 1.0, 0.3333, 0.3575], ["H", 0.3333, 1.0, 0.3361], ["H", 0.1667, 0.1667, 0.3361], ["H", 0.3333, 0.5, 0.3361], ["H", 0.5, 0.8333, 0.3361], ["H", 0.6667, 0.6667, 0.3361], ["H", 0.6667, 0.1667, 0.3361], ["H", 0.8333, 0.5, 0.3361], ["H", 0.0, 0.8333, 0.3361], ["H", 1.0, 0.3333, 0.3361], ["Ga", 0.0005, 0.4928, 0.0031], ["Ga", 0.1589, 0.8327, 0.9977], ["Ga", 0.9991, 0.006, 0.9978], ["Ga", 0.171, 0.3443, 0.9997], ["Ga", 0.3393, 0.6651, 0.0009], ["Ga", 0.3368, 0.1653, 0.9976], ["Ga", 0.4938, 0.4932, 0.0007], ["Ga", 0.6648, 0.8319, 0.0031], ["Ga", 0.4999, 0.9939, 0.0024], ["Ga", 0.6623, 0.3208, 0.9954], ["Ga", 0.8294, 0.6732, 0.9962], ["Ga", 0.8327, 0.1679, 0.0026], ["N", 0.166, 0.6675, 0.0109], ["N", 0.3277, 0.9939, 0.0132], ["N", 0.1697, 0.1706, 0.0104], ["N", 0.335, 0.5006, 0.0165], ["N", 0.5016, 0.8318, 0.0163], ["N", 0.5027, 0.3279, 0.0123], ["N", 0.664, 0.6627, 0.0131], ["N", 0.8342, 0.0006, 0.0142], ["N", 0.6648, 0.1652, 0.0149], ["N", 0.8314, 0.4997, 0.0086], ["N", 0.9973, 0.8364, 0.0124], ["N", 0.0029, 0.3331, 0.016], ["Ga", 0.1678, 0.6683, 0.054], ["Ga", 0.3321, 0.9992, 0.054], ["Ga", 0.1675, 0.1676, 0.0531], ["Ga", 0.3336, 0.4999, 0.0556], ["Ga", 0.5003, 0.8334, 0.0559], ["Ga", 0.5004, 0.3317, 0.0535], ["Ga", 0.6659, 0.6653, 0.0542], ["Ga", 0.8341, 0.0005, 0.0549], ["Ga", 0.6662, 0.1671, 0.0548], ["Ga", 0.8311, 0.4996, 0.0531], ["Ga", 0.9998, 0.834, 0.0536], ["Ga", 0.0013, 0.3331, 0.0558], ["N", 0.0, 0.5, 0.068], ["N", 0.1667, 0.8333, 0.068], ["N", 0.0, 0.0, 0.068], ["N", 0.1667, 0.3333, 0.068], ["N", 0.3333, 0.6667, 0.068], ["N", 0.3333, 0.1667, 0.068], ["N", 0.5, 0.5, 0.068], ["N", 0.6667, 0.8333, 0.068], ["N", 0.5, 0.0, 0.068], ["N", 0.6667, 0.3333, 0.068], ["N", 0.8333, 0.6667, 0.068], ["N", 0.8333, 0.1667, 0.068], ["Ga", 0.0, 0.5, 0.1091], ["Ga", 0.1667, 0.8333, 0.1091], ["Ga", 0.0, 0.0, 0.1091], ["Ga", 0.1667, 0.3333, 0.1091], ["Ga", 0.3333, 0.6667, 0.1091], ["Ga", 0.3333, 0.1667, 0.1091], ["Ga", 0.5, 0.5, 0.1091], ["Ga", 0.6667, 0.8333, 0.1091], ["Ga", 0.5, 0.0, 0.1091], ["Ga", 0.6667, 0.3333, 0.1091], ["Ga", 0.8333, 0.6667, 0.1091], ["Ga", 0.8333, 0.1667, 0.1091], ["N", 0.1667, 0.6667, 0.1225], ["N", 0.3333, 1.0, 0.1225], ["N", 0.1667, 0.1667, 0.1225], ["N", 0.3333, 0.5, 0.1225], ["N", 0.5, 0.8333, 0.1225], ["N", 0.5, 0.3333, 0.1225], ["N", 0.6667, 0.6667, 0.1225], ["N", 0.8333, 1.0, 0.1225], ["N", 0.6667, 0.1667, 0.1225], ["N", 0.8333, 0.5, 0.1225], ["N", 0.0, 0.8333, 0.1225], ["N", 1.0, 0.3333, 0.1225], ["Ga", 0.1667, 0.6667, 0.1636], ["Ga", 0.3333, 1.0, 0.1636], ["Ga", 0.1667, 0.1667, 0.1636], ["Ga", 0.3333, 0.5, 0.1636], ["Ga", 0.5, 0.8333, 0.1636], ["Ga", 0.5, 0.3333, 0.1636], ["Ga", 0.6667, 0.6667, 0.1636], ["Ga", 0.8333, 1.0, 0.1636], ["Ga", 0.6667, 0.1667, 0.1636], ["Ga", 0.8333, 0.5, 0.1636], ["Ga", 0.0, 0.8333, 0.1636], ["Ga", 1.0, 0.3333, 0.1636], ["N", 0.0, 0.5, 0.177], ["N", 0.1667, 0.8333, 0.177], ["N", 0.0, 0.0, 0.177], ["N", 0.1667, 0.3333, 0.177], ["N", 0.3333, 0.6667, 0.177], ["N", 0.3333, 0.1667, 0.177], ["N", 0.5, 0.5, 0.177], ["N", 0.6667, 0.8333, 0.177], ["N", 0.5, 0.0, 0.177], ["N", 0.6667, 0.3333, 0.177], ["N", 0.8333, 0.6667, 0.177], ["N", 0.8333, 0.1667, 0.177], ["Ga", 0.0, 0.5, 0.2181], ["Ga", 0.1667, 0.8333, 0.2181], ["Ga", 0.0, 0.0, 0.2181], ["Ga", 0.1667, 0.3333, 0.2181], ["Ga", 0.3333, 0.6667, 0.2181], ["Ga", 0.3333, 0.1667, 0.2181], ["Ga", 0.5, 0.5, 0.2181], ["Ga", 0.6667, 0.8333, 0.2181], ["Ga", 0.5, 0.0, 0.2181], ["Ga", 0.6667, 0.3333, 0.2181], ["Ga", 0.8333, 0.6667, 0.2181], ["Ga", 0.8333, 0.1667, 0.2181], ["N", 0.1667, 0.6667, 0.2316], ["N", 0.3333, 1.0, 0.2316], ["N", 0.1667, 0.1667, 0.2316], ["N", 0.3333, 0.5, 0.2316], ["N", 0.5, 0.8333, 0.2316], ["N", 0.5, 0.3333, 0.2316], ["N", 0.6667, 0.6667, 0.2316], ["N", 0.8333, 1.0, 0.2316], ["N", 0.6667, 0.1667, 0.2316], ["N", 0.8333, 0.5, 0.2316], ["N", 0.0, 0.8333, 0.2316], ["N", 1.0, 0.3333, 0.2316], ["H", 0.3333, 1.0, 0.253], ["H", 0.1667, 0.1667, 0.253], ["H", 0.3333, 0.5, 0.253], ["H", 0.5, 0.8333, 0.253], ["H", 0.6667, 0.6667, 0.253], ["H", 0.6667, 0.1667, 0.253], ["H", 0.8333, 0.5, 0.253], ["H", 0.0, 0.8333, 0.253], ["H", 1.0, 0.3333, 0.253], ["N", 0.4754, 0.9821, 0.7266], ["B", 0.545, 0.4243, 0.7578], ["O", 0.5324, 0.7352, 0.7216], ["B", 0.826, 0.8695, 0.9562], ["N", 0.3993, 0.1655, 0.7178], ["N", 0.8489, 0.851, 0.8579], ["Si", 0.7764, 0.2427, 0.9424], ["B", 0.9079, 0.8094, 0.6405], ["O", 0.478, 0.0637, 0.9142], ["N", 0.67, 0.2705, 0.632], ["O", 0.1865, 0.4342, 0.9663], ["N", 0.3578, 0.5105, 0.916], ["N", 0.7354, 0.1101, 0.9166], ["Si", 0.4939, 0.1052, 0.9474], ["N", 0.9186, 0.7637, 0.8053], ["N", 0.5104, 0.9995, 0.6271], ["N", 0.7788, 0.7413, 0.716], ["O", 0.2767, 0.5011, 0.7355], ["O", 0.849, 0.537, 0.698], ["Si", 0.5152, 0.8577, 0.6399], ["Si", 0.4501, 0.6688, 0.8973], ["Si", 0.9553, 0.755, 0.9336], ["O", 0.9317, 0.3114, 0.8092], ["N", 0.1777, 0.7527, 0.8585], ["Si", 0.8856, 0.9316, 0.7111], ["O", 0.8644, 0.4962, 0.875], ["O", 0.625, 0.3195, 0.8712], ["O", 0.9573, 0.5663, 0.8056], ["N", 0.8341, 0.741, 0.9584], ["N", 0.5278, 0.1195, 0.673], ["Si", 0.748, 0.7088, 0.8789], ["O", 0.1387, 0.7795, 0.7876], ["Si", 0.7673, 0.9514, 0.7666], ["B", 0.2771, 0.1324, 0.7374], ["N", 0.162, 0.2247, 0.9291], ["N", 0.4252, 0.3108, 0.6685], ["Si", 0.2745, 0.9267, 0.7794], ["O", 0.6036, 0.6952, 0.8886], ["O", 0.1278, 0.7709, 0.6999], ["N", 0.3558, 0.253, 0.8438], ["O", 0.0068, 0.1418, 0.8354], ["O", 0.3331, 0.4851, 0.7828], ["N", 0.8337, 0.9852, 0.6825], ["B", 0.4421, 0.8466, 0.8044], ["N", 0.5074, 0.9713, 0.9635], ["N", 0.2734, 0.0021, 0.7491], ["Si", 0.2808, 0.3328, 0.905], ["Si", 0.4544, 0.2369, 0.8709], ["B", 0.0564, 0.1199, 0.9412], ["Si", 0.0984, 0.8877, 0.6859], ["B", 0.933, 0.9149, 0.8837], ["N", 0.2052, 0.319, 0.8719], ["Si", 0.3435, 0.513, 0.952], ["O", 0.064, 0.2026, 0.7833], ["N", 0.3943, 0.6968, 0.6263], ["B", 0.0048, 0.7061, 0.7991], ["O", 0.9365, 0.9523, 0.6309], ["B", 0.3644, 0.4948, 0.755], ["O", 0.8664, 0.3465, 0.6792], ["B", 0.5659, 0.1295, 0.6426], ["Si", 0.352, 0.5393, 0.64], ["O", 0.4015, 0.2863, 0.8987], ["O", 0.0158, 0.2834, 0.7349], ["Si", 0.8289, 0.3026, 0.6461], ["N", 0.1196, 0.8549, 0.9522], ["N", 0.9553, 0.0084, 0.9569], ["Si", 0.2009, 0.6156, 0.8595], ["Si", 0.5099, 0.4862, 0.6665], ["N", 0.8515, 0.1619, 0.634], ["Si", 0.0368, 0.1877, 0.8683], ["Si", 0.5747, 0.9967, 0.9028], ["O", 0.6918, 0.8614, 0.962], ["O", 0.9146, 0.2191, 0.8775], ["O", 0.1028, 0.5273, 0.8863], ["N", 0.8886, 0.3502, 0.9173], ["B", 0.5116, 0.9446, 0.7543], ["N", 0.6408, 0.2598, 0.9563], ["Si", 0.1074, 0.449, 0.7383], ["B", 0.1546, 0.6657, 0.7049], ["O", 0.4452, 0.7249, 0.8079], ["N", 0.4141, 0.8924, 0.7771], ["O", 0.0451, 0.9562, 0.7088], ["Si", 0.3957, 0.1592, 0.6835], ["Si", 0.0379, 0.479, 0.8023], ["O", 0.29, 0.6973, 0.7025], ["B", 0.2277, 0.9836, 0.952], ["N", 0.4076, 0.0724, 0.8575], ["O", 0.163, 0.9117, 0.6232], ["Si", 0.4324, 0.7011, 0.6951], ["N", 0.1866, 0.4149, 0.6293], ["B", 0.1524, 0.85, 0.8537], ["O", 0.377, 0.4761, 0.8351], ["B", 0.2427, 0.0304, 0.6388], ["Si", 0.5243, 0.9939, 0.6933], ["Si", 0.2945, 0.0849, 0.8341], ["O", 0.5761, 0.9957, 0.8691], ["O", 0.6957, 0.5569, 0.8659], ["N", 0.2109, 0.2055, 0.7397], ["N", 0.5123, 0.8575, 0.6757], ["Si", 0.9556, 0.8642, 0.8316], ["O", 0.4541, 0.927, 0.8267], ["Si", 0.3356, 0.5593, 0.8124], ["B", 0.4793, 0.9975, 0.8513], ["N", 0.8937, 0.8002, 0.9034], ["B", 0.3893, 0.0453, 0.7311], ["O", 0.6474, 0.9832, 0.756], ["N", 0.9685, 0.4517, 0.6294], ["O", 0.4337, 0.445, 0.9649], ["O", 0.8121, 0.0258, 0.7975], ["B", 0.8503, 0.2242, 0.9013], ["N", 0.3241, 0.1686, 0.6256], ["O", 0.83, 0.7024, 0.6237], ["N", 0.4486, 0.4537, 0.6296], ["N", 0.3436, 0.104, 0.9589], ["N", 0.2414, 0.0214, 0.6689], ["N", 0.5039, 0.8268, 0.9154], ["O", 0.6743, 0.8796, 0.6301], ["B", 0.3895, 0.2983, 0.6396], ["O", 0.6893, 0.7811, 0.7663], ["N", 0.4099, 0.68, 0.9646], ["N", 0.9008, 0.0127, 0.7431], ["N", 0.9443, 0.7836, 0.6676], ["N", 0.1799, 0.5407, 0.8255], ["Si", 0.0557, 0.1714, 0.7494], ["N", 0.5084, 0.5179, 0.7464], ["O", 0.3605, 0.6639, 0.8699], ["O", 0.8698, 0.237, 0.9675], ["B", 0.7286, 0.4554, 0.8706], ["B", 0.3084, 0.3512, 0.8487], ["N", 0.4141, 0.5663, 0.6739], ["O", 0.9659, 0.6179, 0.9245], ["B", 0.0781, 0.4342, 0.6329], ["Si", 0.8146, 0.6584, 0.6895], ["O", 0.088, 0.4954, 0.7696], ["Si", 0.9489, 0.1741, 0.8065], ["O", 0.0129, 0.0528, 0.8872], ["O", 0.582, 0.3453, 0.7671], ["Si", 0.8333, 0.0091, 0.649], ["Si", 0.9619, 0.5051, 0.9011], ["O", 0.6713, 0.574, 0.6711], ["N", 0.1259, 0.9545, 0.8451], ["Si", 0.6346, 0.689, 0.7378], ["B", 0.9191, 0.4645, 0.6967], ["O", 0.3053, 0.0484, 0.8023], ["Si", 0.5217, 0.835, 0.9507], ["N", 0.0533, 0.5215, 0.7117]]}, "definitions": "The barrier for holes is the channel's valence edge less the insulator's, and that for electrons is the insulator's conduction edge less the channel's. By our own rule, the glass's valence edge passes over one filled level for every 20 anions, which in oxides usually puts it 0.2 to 0.7 eV under the highest, and with nitrogen can put it further. Its conduction edge passes over up to as many empty levels that are spread over fewer than ten atoms.", "notes_on_the_results": {"why_null": "Most of this design's stacks have no gap, so charge can cross their interfaces and pin the line-up. The mean barriers are left null, as are those of each stack with no gap."}, "run_times": ["r²SCAN and HSE06 on the channel's crystal (4 atoms): 11 s on 16 vCPUs (Intel Xeon).", "melt, quench and vibrations of the glass with PET-MAD, 6 runs (134 atoms): 2,565 to 3,136 s each on 4 vCPUs (AMD EPYC).", "r²SCAN relaxation of the glass in the DFT code, 6 runs (134 atoms): 119 to 272 s each on 16 vCPUs (AMD EPYC).", "levels of the glass in the DFT code, once with HSE06 and twice with dielectric-dependent PBE0, 6 runs (134 atoms): 158 to 208 s each on 16 vCPUs (AMD EPYC).", "melt and quench of the insulator on the channel with PET-MAD, 10 runs (314 atoms): 810 to 2,029 s each on 16 vCPUs (AMD EPYC, Intel Xeon).", "r²SCAN relaxation of the stack in the DFT code, 10 runs (404 atoms): 629 to 1,217 s each on 16 vCPUs (Intel Xeon)."]}